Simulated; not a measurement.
{"formula": "LiSrSbS3", "space_group": "P2_1/c", "property": "band gap", "method": {"name": "HSE06, without phonons or spin–orbit coupling, but for the values that name the coupling", "program": "dft", "known_error": "In our tests on 150 semiconductors to which it gave 1 to 4 eV, HSE06 missed the measured gap by 0.3 eV on average, and was up to about 1 eV too narrow in ionic ones."}, "notes": ["HSE06's band edges were sought on its k-mesh, at points where the ground state's bands lie at or near their edges, and where its own levels pointed to a narrower gap. So a place that symmetry doesn't fix is usually taken from those bands, and is only rough.", "The change that spin–orbit coupling makes to the gap is from HSE06 made self-consistent with it.", "Coordinates of k are in the reciprocal axes of the conventional cell."], "values": {"band_gap_eV": 2.48, "gap_type": "indirect", "valence_top_at": "near k = (0.4, 0, −0.06)", "conduction_bottom_at": "zone-boundary point k = (0.5, 0, 0)", "least_direct_gap_eV": 2.51, "least_direct_gap_at": "zone-boundary point k = (0.5, 0, 0)", "band_gap_with_spin_orbit_eV": 2.45, "least_direct_gap_with_spin_orbit_eV": 2.48}, "structure": {"cell": {"a": 5.999, "b": 12.4, "c": 7.974, "beta": 90.68}, "sites": [["Li", "4e", 0.2605, 0.2297, 0.1444], ["Sr", "4e", 0.2554, 0.5758, 0.1523], ["Sb", "4e", 0.2311, 0.5929, 0.6505], ["S", "4e", 0.1694, 0.1228, 0.8617], ["S", "4e", 0.2409, 0.0658, 0.3442], ["S", "4e", 0.3194, 0.7292, 0.8663]], "relaxed_in": "r²SCAN", "starting_structure": "a measured one from the Crystallography Open Database"}, "ground_state": {"method": "r²SCAN", "program": "dft", "energy_above_hull_meV_per_atom": 1, "band_gap_eV": 2.06, "band_gap_with_spin_orbit_eV": 2.03, "magnetic_order": "none"}, "notes_on_the_results": {"notes": ["At their nearest, the two edges' k-points lie 0.12 Å⁻¹ apart."]}, "run_times": {"this_property": ["HSE06 single point with band energies (24 atoms, 16 k-points, bands at 5 k-points): 41 s on 32 vCPUs (AMD EPYC).", "HSE06 single point with band energies (24 atoms, 8 k-points, bands at 1 k-point): 28 s on 16 vCPUs (AMD EPYC).", "HSE06+SOC single point with band energies (24 atoms, 8 k-points, bands at 1 k-point): 2.1 min on 32 vCPUs (AMD EPYC).", "Together these used 98 vCPU-minutes."]}}